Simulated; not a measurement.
{"formula": "Sr2NiF8", "space_group": "C2/m", "property": "relaxed structure and formation energy", "method": {"name": "r²SCAN+U (U = 2.4 eV on Ni)", "program": "dft", "known_error": "On oxides and halides with a U in our tests, it missed measured formation enthalpies by 0.03 eV per atom and volumes by 1% on average. Its competing phases and elements may have used any of our builds. Put on one zero, their energies agreed within 0.13 meV per atom in nine of ten, but about one magnetic run in fifty ended in another state."}, "notes": ["A learned potential took the relaxation's first steps, and DFT finished it. No distortion of lower symmetry was looked for, except any that an order of spins or orbitals brings, so the crystal may be unstable against one.", "The hull is built from a list of measured and predicted phases of these elements, in the same method. Most of those were relaxed by a learned potential and then loosely by DFT, which in a few left the potential's cell as it was.", "The energies of the metals with a U, and of O₂, F₂ and Cl₂, each have a shift that is fitted to measured formation enthalpies.", "In our tests on fluorides of Cr and Co, the method favoured the metal's higher valence by about 0.2 eV per metal atom, which bears on the energy above the hull.", "A label such as F1 counts that element's sites, in the structure's order.", "The formation energy is relative to fcc Sr (ferromagnetic in r²SCAN, unlike the real metal; the moments lower that metal by about 8 meV per Sr atom), Ni's fitted energy and F₂'s fitted energy.", "Our list of phases has no other structure of this formula, so none was compared.", "In a compound of low-spin Fe, Co or Ni without moments, the gap in r²SCAN+U can be too wide as well as too narrow."], "caution": "Some of these results are doubtful; see the notes after them.", "structure": {"cell": {"a": 9.806, "b": 7.458, "c": 4.65, "beta": 109.89}, "sites": [["Sr", "4i", 0.3352, 0, 0.6445], ["Ni", "2a", 0, 0, 0], ["F", "4i", 0.11, 0, 0.7706], ["F", "4i", 0.4072, 0, 0.1943], ["F", "8j", 0.1161, 0.1668, 0.2375]], "relaxed_in": "r²SCAN+U (U = 2.4 eV on Ni)", "before_relaxation": {"source": "a calculated one from the Alexandria database", "space_group": "C2/m", "cell": {"a": 9.935, "b": 7.573, "c": 4.696, "beta": 109.91}, "sites": [["Sr", "4i", 0.336, 0, 0.6474], ["Ni", "2a", 0, 0, 0], ["F", "4i", 0.1109, 0, 0.7719], ["F", "4i", 0.4086, 0, 0.1977], ["F", "8j", 0.1167, 0.1666, 0.2394]]}}, "values": {"formation_energy_eV_per_atom": -3.04, "energy_above_hull_meV_per_atom": 52, "band_gap_eV": 1.6, "gap_is_direct": true, "least_direct_gap_eV": 1.6, "density_g_per_cm3": 4.01, "volume_Å3_per_atom": 14.54, "magnetic_order": "none", "dimensions_of_bonding": 3, "is_polar": false, "nearest_neighbours_Å": {"Ni–F": 1.76, "Sr–F": 2.38}, "neighbours": {"Sr": "8 F at 2.38 to 2.64 Å [SrF₈ triangular dodecahedron]", "Ni": "6 F (2 at 1.76 and 4 at 1.79 Å) [NiF₆ octahedron]", "F1": "1 Ni at 1.76 Å and 1 Sr at 2.47 Å", "F2": "3 Sr (1 at 2.38, 1 at 2.41 and 1 at 2.43 Å)", "F3": "1 Ni at 1.79 Å and 2 Sr at 2.55 and 2.64 Å"}, "shortest_distances_of_other_pairs_Å": {"Sr–Ni": 3.62, "Sr–Sr": 3.76}, "lowest_mixture_of_other_formulas": [{"formula": "SrNiF6", "space_group": "R-3m", "share_of_atoms": 0.727, "formation_energy_eV_per_atom": -2.655, "structure_is_from": "the Materials Project"}, {"formula": "SrF2", "space_group": "Fm-3m", "share_of_atoms": 0.273, "formation_energy_eV_per_atom": -4.254, "structure_is_from": "the Materials Project"}], "energy_above_that_mixture_meV_per_atom": 52}, "notes_on_the_results": {"notes": ["In a separate calculation of its elastic constants at 0 K, a strain lowered the structure's energy, so it came out mechanically unstable. These values are for it undistorted.", "Through its 8 F, Sr shares edges with 4 Sr and 1 Ni, and corners with 2 Sr and 3 Ni. Through its 6 F, Ni shares edges with 2 Sr, and corners with 6 Sr.", "No moments survive from a start with parallel spins.", "Occupations of the d shells' natural orbitals, out of 1 for each spin, with U = 2.4 eV on Ni: Ni, 1.00 × 3, 0.47, 0.44 in both spins.", "The band gap is direct, at a point near k = (0, 0.41, 0). The valence bands are as high at Γ, to within 0.01 eV. The conduction bands are as low at the zone-boundary point k = (0.5, 0.5, 0), to within 0.01 eV. Here k is in the reciprocal axes of the conventional cell."]}, "run_times": {"relaxation_and_ground_state": ["The learned potential PET-OMat, first guess at the structure, which DFT may not use (11 atoms): 7 s on 4 vCPUs (Intel Xeon).", "r²SCAN+U single point, 5 runs (11 atoms): from 9 s (256 k-points) to 29 s (60 k-points, spin-polarised) on 4 vCPUs, summing to 98 s.", "r²SCAN+U relaxation (11 atoms, 60 k-points, 5 steps): 21 s on 4 vCPUs (Intel Xeon).", "r²SCAN+U search for the lowest filling of the orbitals (11 atoms, 18 k-points, spin-polarised, light settings): 31 s on 4 vCPUs (AMD EPYC).", "r²SCAN+U single point with band energies (11 atoms, 256 k-points, bands at 111 k-points): 6 s on 16 vCPUs (AMD EPYC).", "r²SCAN+U single point with band energies (11 atoms, 256 k-points, bands at 30 k-points): 31 s on 4 vCPUs (Intel Xeon).", "Together these used 14 vCPU-minutes."]}}